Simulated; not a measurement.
{"formula": "Ag2Al2TeS3", "space_group": "C2", "property": "self-trapping of a carrier as a small polaron", "of": {"carrier": "electron"}, "method": {"name": "r²SCAN supercell at one k-point, searched from several distortions in PBEsol, with the carrier's self-interaction avoided by taking its energy from an orbital of the distorted, neutral cell and its forces from a run with a twentieth of it, and corrected for the cell's size", "program": "VASP 6.6.1, with our DFT code for the permittivities, and pydefect 0.10.1 for the correction", "known_error": "In 34 cases in oxides and halides, of which only three were free holes, it agreed with measurement on whether a carrier traps itself."}, "notes": ["A starting distortion around a single atom was calculated for Ag and Al, and for no other element.", "Only a few of the crystal's bonds and sites were distorted, so a trap elsewhere isn't ruled out.", "The values leave out spin–orbit coupling.", "The remaining notes are on the crystal's structure and ground state.", "r²SCAN puts Cu's and Ag's filled d levels too high, so such a compound's gap is typically 0.6 to 1.1 eV too narrow, and can close."], "values": {"trapping_energy_eV": 0.0}, "structure": {"cell": {"a": 12.043, "b": 5.796, "c": 6.028, "beta": 117.45}, "sites": [["Ag", "4c", 0.1412, 0, 0.8708], ["Al", "4c", 0.1313, 0.544, 0.3967], ["Te", "2a", 0, 0.3008, 0], ["S", "2b", 0, 0.7446, 0.5], ["S", "4c", 0.2496, 0.2874, 0.6989]], "relaxed_in": "r²SCAN", "starting_structure": "a calculated one from the Open Quantum Materials Database"}, "ground_state": {"method": "r²SCAN", "program": "our DFT code", "energy_above_hull_meV_per_atom": 49, "magnetic_order": "none"}, "notes_on_the_results": {"notes": ["The supercell has 48 atoms, and its images lie 10.7 Å apart. In that cell, at one mean-value k-point, away from Γ, VASP relaxed three starting distortions with PBEsol, in which none bound the electron, and then the likeliest of them with r²SCAN. In r²SCAN, at that k-point, the undistorted cell's lowest empty orbital is 40% on Ag, 36% on S, 14% on Al and 10% on Te, counting only what lies within spheres about the atoms, which would miss much of it if it is s-like.", "No self-trapped electron was found. Held on and around one Ag (one with 3 S and 1 Te neighbours), it costs 0.55 eV more than a free electron at the conduction-band bottom, and is on the verge of spreading out. So the trapping energy is given as 0. A large polaron, wider than the cell, isn't ruled out."]}, "run_times": {"this_property": ["Our DFT code, r²SCAN single point (8 atoms, 60 k-points): 9 s on 4 vCPUs (AMD EPYC).", "Our DFT code, r²SCAN DFPT Γ-point phonons, permittivity and Born charges with their ground state (8 atoms, 96 k-points, further k-points of its own for the field's response): 30 s on 16 vCPUs (AMD EPYC).", "pydefect, finite-size charge corrections: 4 s on 4 vCPUs (AMD EPYC)."]}}